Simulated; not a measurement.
{"formula": "NaGaO2", "space_group": "R-3m", "property": "electronic permittivity and Born charges", "method": {"name": "HSE06 perturbation theory, with the ions held, on the structure from r²SCAN", "program": "dft", "known_error": "In our tests of HSE06 on 19 crystals without moments, the electronic permittivity was typically 2% from the measured one, and at worst 35% too low."}, "notes": ["The indices and the reflectance, at normal incidence, hold well below the gap and above the vibrations, and the polarisability is by Clausius and Mossotti's relation. A single permittivity is a mean over directions, and the single index and the reflectance follow from the mean electronic permittivity. The principal indices are listed lowest first, and the birefringence is their spread.", "Tensors have x along a and y in the plane of a and b, and a Born tensor is that of the atom at its site's listed position, with a row for each direction of the field.", "The structure's stability wasn't tested in HSE06.", "The remaining notes are on the crystal's structure and ground state.", "The gap in r²SCAN is typically 20 to 30% too narrow, by our tests."], "values": {"electronic_permittivity": 3.2, "refractive_index": 1.79, "principal_refractive_indices": [1.676, 1.842, 1.842], "birefringence": 0.166, "reflectance_below_the_gap": 0.08, "electronic_polarisability_Å3_per_formula_unit": 4.12, "electronic_permittivity_tensor": [[3.39, 0, 0], [0, 3.39, 0], [0, 0, 2.81]], "born_charges_e": [{"site": "Na", "mean": 1.09, "tensor": [[0.97, 0, 0], [0, 0.97, 0], [0, 0, 1.34]]}, {"site": "Ga", "mean": 2.94, "tensor": [[3.44, 0, 0], [0, 3.44, 0], [0, 0, 1.94]]}, {"site": "O", "mean": -2.01, "tensor": [[-2.2, 0, 0], [0, -2.2, 0], [0, 0, -1.64]]}]}, "structure": {"cell": {"a": 2.977, "c": 15.946}, "sites": [["Na", "3a", 0, 0, 0], ["Ga", "3b", 0, 0, 0.5], ["O", "6c", 0, 0, 0.2328]], "relaxed_in": "r²SCAN", "starting_structure": "a calculated one from the Materials Cloud three-dimensional crystals database, as copied in the data set Massive Atomic Diversity"}, "ground_state": {"method": "r²SCAN", "program": "dft", "energy_above_hull_meV_per_atom": 16, "magnetic_order": "none"}, "notes_on_the_results": {"notes": ["The remaining notes are on the crystal's structure and ground state.", "The crystal lies 16 meV per atom above another structure of this formula, a measured one (COD 1535667) in space group Pna2_1."]}, "run_times": {"this_property": ["HSE06 single point (4 atoms, 64 k-points): 3 s on 16 vCPUs (AMD EPYC).", "HSE06 DFPT permittivity and Born charges with their ground state (4 atoms, 64 k-points, 256-point k-mesh for the field's response in a reduced basis, 1,568-point k-mesh for the sum of the electric susceptibility, 4×4×4 k-mesh for the exact exchange in that response): 5.3 min on 16 vCPUs (Intel Xeon).", "Together these used 85 vCPU-minutes."]}}